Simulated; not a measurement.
{"formula": "AgGaGeSe4", "space_group": "I-4", "property": "Seebeck coefficient against doping and temperature", "of": {"carriers": "electrons"}, "method": {"name": "Boltzmann equation at a constant relaxation time, on r²SCAN's bands with spin–orbit coupling and without rVV10", "program": "The DFT code and BoltzTraP2 26.3.1", "known_error": "In our only tests with gaps over 1 eV in r²SCAN, on three oxides and TiCoSb, whose gaps reach 2.2 eV, it fell short of all 14 measured coefficients, typically by a third."}, "notes": ["BoltzTraP2 interpolated the bands from 455 k-points that symmetry leaves distinct, and misses further points near the edges by about 1 meV.", "Each mass is that of one parabolic band with as many electrons and the same conductivity or Seebeck coefficient.", "The values without an axis are for grains of all orientations side by side.", "While one sign of carrier conducts, the coefficient depends on how the relaxation time changes with energy, and not on its length. The second set of values has scattering in proportion to the density of states, which in doped crystals missed measurements by more, nearly always falling short, and sometimes had the wrong sign.", "Doping only moves the Fermi level in the static crystal's bands, which is crude at 10²¹ per cm³. Phonon drag and polarons are left out, and whether the crystal can be so doped or so heated isn't calculated.", "The remaining notes are on the crystal's structure and ground state.", "r²SCAN+rVV10 puts Cu's and Ag's filled d levels too high, so such a compound's gap is typically 0.6 to 1.1 eV too narrow, and can close."], "caution": "Some of these results are doubtful; see the notes after them.", "values": {"net_doping_per_cm3": [1e+18, 1e+19, 1e+20, 1e+21], "seebeck_coefficient_microvolt_per_K": {"300 K": [-309, -136, -76, -49], "600 K": [-446, -263, -154, -91], "900 K": [-578, -386, -229, -121]}, "seebeck_coefficient_with_scattering_by_density_of_states_microvolt_per_K": {"300 K": [-251, -85, 47, 19], "600 K": [-350, -161, -6, 49], "900 K": [-440, -245, -69, 44]}, "seebeck_coefficient_by_axis_microvolt_per_K": {"a": {"300 K": [-310, -137, -79, -55], "600 K": [-451, -268, -161, -98], "900 K": [-588, -395, -239, -128]}, "c": {"300 K": [-307, -133, -65, -4], "600 K": [-429, -244, -120, -29], "900 K": [-535, -342, -177, -57]}}, "conductivity_over_relaxation_time_1e18_per_ohm_m_s": {"300 K": [0.11, 1.1, 6.6, 28], "600 K": [0.083, 0.77, 5.2, 25], "900 K": [0.049, 0.47, 3.8, 22]}, "conductivity_over_relaxation_time_by_axis_1e18_per_ohm_m_s": {"a": {"300 K": [0.13, 1.3, 7.9, 37], "600 K": [0.099, 0.93, 6.4, 33], "900 K": [0.06, 0.58, 4.8, 29]}, "c": {"300 K": [0.073, 0.67, 3.8, 9.1], "600 K": [0.05, 0.46, 2.8, 7.9], "900 K": [0.026, 0.25, 1.8, 6.6]}}, "undoped_seebeck_coefficient_microvolt_per_K": {"900 K": -545}, "undoped_seebeck_coefficient_with_scattering_by_density_of_states_microvolt_per_K": {"900 K": -858}, "undoped_seebeck_coefficient_by_axis_microvolt_per_K": {"a": {"900 K": -602}, "c": {"900 K": -315}}, "undoped_conductivity_over_relaxation_time_1e18_per_ohm_m_s": {"900 K": 0.00043}, "undoped_conductivity_over_relaxation_time_by_axis_1e18_per_ohm_m_s": {"a": {"900 K": 0.00051}, "c": {"900 K": 0.00026}}, "undoped_carriers_of_each_sign_per_cm3": {"900 K": 7000000000000000.0}, "fermi_level_above_the_conduction_band_bottom_eV": {"300 K": [-0.02, 0.06, 0.21, 0.37], "600 K": [-0.13, 0.0, 0.16, 0.35], "900 K": [-0.29, -0.11, 0.08, 0.31]}, "conductivity_mass_in_electron_masses": {"300 K": [0.25, 0.26, 0.43, 1.0], "600 K": [0.34, 0.36, 0.54, 1.1], "900 K": [0.58, 0.6, 0.74, 1.3]}, "seebeck_mass_in_electron_masses": {"300 K": [0.24, 0.25, 0.57, 1.7], "600 K": [0.35, 0.38, 0.68, 1.6], "900 K": [0.64, 0.67, 0.88, 1.5]}, "highest_power_factor_over_relaxation_time_1e10_W_per_m_K2_s": {"300 K": 6.8, "600 K": 21, "900 K": 32}, "doping_at_that_power_factor_per_cm3": {"300 K": 8e+20, "600 K": 8e+20, "900 K": 8e+20}, "seebeck_coefficient_at_that_power_factor_microvolt_per_K": {"300 K": -52, "600 K": -97, "900 K": -132}, "with_a_coefficient_of_at_least_100_microvolt_per_K": {"highest_power_factor_over_relaxation_time_1e10_W_per_m_K2_s": {"300 K": 2.0, "600 K": 21}, "doping_at_that_power_factor_per_cm3": {"300 K": 1e+19, "600 K": 7e+20}, "seebeck_coefficient_at_that_power_factor_microvolt_per_K": {"300 K": -129, "600 K": -101}}, "gap_of_these_bands_eV": 1.63}, "structure": {"cell": {"a": 5.887, "c": 10.25}, "sites": [["Ag", "2a", 0, 0, 0], ["Ga", "2b", 0, 0, 0.5], ["Ge", "2c", 0, 0.5, 0.25], ["Se", "8g", 0.2343, 0.2349, 0.3615]], "relaxed_in": "r²SCAN+rVV10", "starting_structure": "a calculated one from the Alexandria database"}, "ground_state": {"method": "r²SCAN+rVV10", "program": "dft", "energy_above_hull_meV_per_atom": 8, "magnetic_order": "none"}, "notes_on_the_results": {"notes": ["The bands have a gap of 1.63 eV, against a gap of 1.68 eV without spin–orbit coupling.", "Within 0.3 eV of their bottom, the conduction bands have minima at Γ (one valley) and at the zone-boundary point k = (0.5, 0.5, 0) (2 valleys, 0.21 eV higher). Here k is in the reciprocal axes of the conventional cell. Valleys with a barrier of under 15 meV between them count as one.", "The undoped values hang on the gap, and the coefficient above all on the assumption that electrons and holes have the same relaxation time. At 900 K they hold only for a perfect crystal, since a real one's defects can outnumber so few carriers. At 900 K the coefficient can be tens of μV/K off, since the sums count no state over 18 kT from the Fermi level. At 300 and 600 K the gap is too wide for the sums to give them.", "The highest power factor is sought among the dopings of 10¹⁷ to 10²¹ per cm³ that give the coefficient the carriers' own sign, and leave the Fermi level within 0.5 eV of the gap. At 300 and 600 K its coefficient is under 100 μV/K in size, so the carriers' own conduction of heat would leave a poor thermoelectric.", "The remaining notes are on the crystal's structure and ground state.", "The crystal lies 8 meV per atom above another structure of this formula, one from our own calculations in space group I-4 too but with its atoms arranged differently."]}, "run_times": {"this_property": ["r²SCAN single point, 2 runs (7 atoms): 9 s (4×4×4 k-mesh) and 16 s (245 k-points) on 4 vCPUs (AMD EPYC).", "r²SCAN single point with band energies, 3 runs (7 atoms, 4×4×4 k-mesh): from 10 s (bands at 13 k-points) to 15 s (bands at 63 k-points) on 4 vCPUs (AMD EPYC), summing to 35 s.", "r²SCAN+SOC single point with band energies, 3 runs (7 atoms, 4×4×4 k-mesh): from 14 s (bands at 39 k-points) to 49 s (bands at 218 k-points) on 16 vCPUs, summing to 98 s.", "BoltzTraP2, band interpolation and Boltzmann transport (7 atoms, 12 bands, 455 irreducible k-points): 5 s on 4 vCPUs (AMD EPYC).", "BoltzTraP2, band interpolation and search for valleys (7 atoms, 12 bands, 455 irreducible k-points): 3 s on 4 vCPUs (AMD EPYC).", "Together these used 31 vCPU-minutes."]}}